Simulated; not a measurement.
{"formula": "C24H16Cl2CuN2O4", "space_group": "P-1", "property": "orbital make-up of the electronic states", "method": {"name": "r²SCAN+rVV10, with Löwdin's projections of the states", "program": "our DFT code", "known_error": "In our tests on 61 crystals, our DFT code and VASP agreed within 0.05 eV on a centre and 1 point on a share nine times in ten, but another choice of orbitals often changes a share by 10 to 60% of itself, and typically moves a centre by 0.1 eV, or by 0.3 for an early metal's d and 0.7 for a metal's p."}, "notes": ["Our DFT code projects the states on free atoms' orbitals, made orthogonal by Löwdin's method, and our own script averages over energy, so counts and shares are approximate.", "A shell's centre is the mean energy of the middle 80% of its filled states, over all its element's atoms, and its marks are the means around their 10% and 90% points. Its count includes its share of the bonds, so a formally empty shell has one too.", "What a shell has below the lowest energy that is counted, as in the 2s bands of N, O and F, is left out, so its count can be short.", "Energies are from the valence-band top, and states are counted down to −12 eV. A shell may have gaps between its marks, so its centre is a mean and needn't be a level. Weight in a distant band can pull a mark far out, and the centre too.", "The shares of the highest filled and the lowest empty state are means over any states that are degenerate with them. Those within 0.3 eV can differ, since a flatter band nearby can outweigh that state.", "The rest of the states lies in shells that aren't named, such as most elements' outer s, or in no orbital, as between the atoms. Most metals' empty p shells aren't projected on, so their neighbours' counts and shares take in part of that weight.", "The remaining notes are on the crystal's structure and ground state.", "r²SCAN binds monovalent Cu in oxides too weakly against divalent Cu and the metal, by about 0.1 eV for each Cu atom in our test against measurement. So it makes Cu₂O unstable against CuO and Cu, though the real one is stable.", "Without a U, the gap in r²SCAN+rVV10 of a compound with moments on an open d shell can be several times too narrow.", "r²SCAN+rVV10 can choose the wrong magnetic order, or give one to a crystal that really has none."], "caution": "The crystal's structure or ground state is in some doubt; see the notes after the results.", "values": {"filled_shells": {"N 2p": {"electrons_per_atom": 3.4, "centre_eV": -5.11, "lower_mark_eV": -9.2, "upper_mark_eV": -2.2}, "H 1s": {"electrons_per_atom": 0.7, "centre_eV": -6.18, "lower_mark_eV": -10.0, "upper_mark_eV": -3.5}, "Cu 3d": {"electrons_per_atom": 9.3, "centre_eV": -2.21, "lower_mark_eV": -4.4, "upper_mark_eV": -1.0}, "C 2p": {"electrons_per_atom": 2.6, "centre_eV": -5.18, "lower_mark_eV": -9.6, "upper_mark_eV": -1.4}, "O 2p": {"electrons_per_atom": 4.7, "centre_eV": -3.36, "lower_mark_eV": -7.2, "upper_mark_eV": -0.8}, "Cl 3p": {"electrons_per_atom": 5.1, "centre_eV": -3.56, "lower_mark_eV": -6.9, "upper_mark_eV": -1.7}}, "shares_within_0.3_eV_of_the_valence_band_top_percent": {"O 2p": 34, "Cu 3d": 32, "N 2p": 18, "C 2p": 6, "H 1s": 1, "the rest": 9}, "shares_within_0.3_eV_of_the_conduction_band_bottom_percent": {"C 2p": 33, "Cu 3d": 31, "N 2p": 18, "O 2p": 10, "H 1s": 1, "the rest": 6}, "shares_of_the_highest_filled_state_percent": {"O 2p": 34, "Cu 3d": 32, "N 2p": 18, "C 2p": 7, "H 1s": 1, "the rest": 8}, "shares_of_the_lowest_empty_state_percent": {"C 2p": 68, "N 2p": 26, "O 2p": 1, "the rest": 5}, "other_spins_edge_below_the_valence_band_top_eV": 0.49, "other_spins_edge_above_the_conduction_band_bottom_eV": 0.03, "top_and_bottom_have_opposite_spins": false}, "structure": {"cell": {"a": 5.196, "b": 8.997, "c": 11.847, "alpha": 108.26, "beta": 87.58, "gamma": 100.14}, "sites": [["N", "2i", 0.2009, 0.8224, 0.9931], ["H", "2i", 0.0428, 0.3384, 0.1384], ["H", "2i", -0.0237, 0.0804, 0.4497], ["H", "2i", 0.1583, 0.432, 0.8563], ["H", "2i", 0.1569, 0.5881, 0.5517], ["H", "2i", 0.2474, 0.191, 0.636], ["H", "2i", 0.3127, 0.2471, 0.8667], ["H", "2i", 0.4246, 0.7073, 0.7368], ["H", "2i", 0.4732, 0.964, 0.1225], ["Cu", "1a", 0, 0, 0], ["C", "2i", 0.1208, 0.6749, 0.9196], ["C", "2i", 0.1024, 0.0982, 0.2338], ["C", "2i", 0.1679, 0.1512, 0.4508], ["C", "2i", 0.2353, 0.547, 0.9182], ["C", "2i", 0.2608, 0.1774, 0.3454], ["C", "2i", 0.3457, 0.6616, 0.5517], ["C", "2i", 0.3167, 0.2147, 0.5547], ["C", "2i", 0.4048, 0.8444, 0.0658], ["C", "2i", 0.441, 0.6923, 0.4485], ["C", "2i", 0.4407, 0.5673, 0.9971], ["C", "2i", 0.4736, 0.2782, 0.9293], ["C", "2i", 0.4959, 0.7281, 0.6549], ["O", "2i", 0.1007, -0.0017, 0.7682], ["O", "2i", 0.1964, 0.1339, 0.1409], ["Cl", "2i", 0.2524, 0.6107, 0.3187]], "relaxed_in": "r²SCAN+rVV10", "starting_structure": "a measured one from the Crystallography Open Database"}, "ground_state": {"method": "r²SCAN+rVV10", "program": "our DFT code", "energy_above_hull_meV_per_atom": 274, "magnetic_order": "ferromagnetic", "kind_of_order_is_decided_in_this_method": false}, "notes_on_the_results": {"notes": ["The remaining notes are on the crystal's structure and ground state.", "Its volume ends 6% smaller than in the measured structure from which it began. The calculation leaves out thermal and zero-point expansion.", "The magnetic order is undecided, since the lowest states are too close to rank with confidence."]}, "run_times": {"this_property": ["Our DFT code, r²SCAN+rVV10 single point with density of states (49 atoms, 45 k-points, 385-point k-mesh for the density of states, spin-polarised): 4.7 min on 16 vCPUs (AMD EPYC)."]}}